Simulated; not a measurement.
{"formula": "Ca3ScRh8", "space_group": "R3m", "property": "Bader charges", "method": {"name": "r²SCAN, with Bader's analysis of the density", "program": "our DFT code", "known_error": "In our tests on over 100 crystals, our DFT code's and VASP's mean charges of an element differed by 0.01 e in the median, and by about 0.3 e at most, in perchlorates, where our DFT code's match a calculation with all the electrons."}, "notes": ["A Bader charge is not an oxidation state: in a salt it's usually smaller, and in an alloy it also counts how the atoms share the space.", "Our own script averages the atoms' charges, and gives any maximum of the density on a bond between two like atoms of a non-metal or metalloid to those atoms.", "Electrons between the atoms, as in an electride, count as an atom's unless the density has a maximum there."], "structure": {"cell": {"a": 5.27, "c": 25.756}, "sites": [["Ca", "3a", 0, 0, 0], ["Ca", "3a", 0, 0, 0.1248], ["Ca", "3a", 0, 0, 0.4993], ["Sc", "3a", 0, 0, 0.6251], ["Rh", "3a", 0, 0, 0.3119], ["Rh", "3a", 0, 0, 0.8119], ["Rh", "9b", 0.1656, 0.8344, 0.8972], ["Rh", "9b", 0.168, 0.832, 0.3934]], "relaxed_in": "r²SCAN", "starting_structure": "a calculated one from the Alexandria database"}, "values": {"mean_charges_e": {"Ca": 1.33, "Sc": 1.64, "Rh": -0.71}, "mean_basin_volumes_Å3": {"Ca": 12.4, "Sc": 11.6, "Rh": 19.7}}, "ground_state": {"method": "r²SCAN", "program": "our DFT code", "energy_above_hull_meV_per_atom": 22, "magnetic_order": "none"}, "run_times": {"this_property": ["Our DFT code, r²SCAN single point with Bader charges (12 atoms, 500 k-points): 60 s on 4 vCPUs (AMD EPYC)."]}}